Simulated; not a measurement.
{"formula": "SrIrGa3Al", "space_group": "Pmma", "property": "orbital make-up of the electronic states", "method": {"name": "r²SCAN, with Löwdin's projections of the states", "program": "our DFT code", "known_error": "In our tests on 61 crystals, our DFT code and VASP agreed within 0.05 eV on a centre and 1 point on a share nine times in ten, but another choice of orbitals often changes a share by 10 to 60% of itself, and typically moves a centre by 0.1 eV, or by 0.3 for an early metal's d and 0.7 for a metal's p."}, "notes": ["Our DFT code projects the states on free atoms' orbitals, made orthogonal by Löwdin's method, and our own script averages over energy, so counts and shares are approximate.", "A shell's centre is the mean energy of the middle 80% of its filled states, over all its element's atoms, and its marks are the means around their 10% and 90% points. Its count includes its share of the bonds, so a formally empty shell has one too.", "Energies are from the Fermi level, and states are counted down to −12 eV, or −17 for Ga 4s, Ga 4p and Al 3p. A shell may have gaps between its marks, so its centre is a mean and needn't be a level. Weight in a distant band can pull a mark far out, and the centre too.", "Densities of states are of both spins, and are converged to about 5%, except beside narrow peaks and in dips. Those at the Fermi level are averaged over about 0.1 eV, so beside a steep edge they take in its tail.", "The rest of the states lies in shells that aren't named, such as most elements' outer s, or in no orbital, as between the atoms. Most metals' empty p shells aren't projected on, so their neighbours' counts and shares take in part of that weight.", "The empty d shell of Sr is projected on for the shares, and not for the counts.", "The d shell of Sr is wide enough to take in part of the neighbours' states, so its weight at the Fermi level can be too high.", "These states are calculated without spin–orbit coupling, which would split Ir 5d."], "values": {"filled_shells": {"Ir 5d": {"electrons_per_atom": 8.2, "centre_eV": -3.28, "lower_mark_eV": -5.4, "upper_mark_eV": -1.3}, "Ga 4s": {"electrons_per_atom": 1.2, "centre_eV": -6.15, "lower_mark_eV": -9.4, "upper_mark_eV": -2.2}, "Ga 4p": {"electrons_per_atom": 2.3, "centre_eV": -2.93, "lower_mark_eV": -7.5, "upper_mark_eV": -0.5}, "Al 3p": {"electrons_per_atom": 2.0, "centre_eV": -4.42, "lower_mark_eV": -8.8, "upper_mark_eV": -0.8}}, "states_at_the_fermi_level_per_eV_per_atom": 0.24, "mean_states_per_eV_per_atom_in_ranges_from_the_fermi_level": {"−1.5 to 0 eV": 0.46, "−0.3 to 0 eV": 0.32, "0 to 0.3 eV": 0.19, "0 to 1.5 eV": 0.21}, "shares_at_the_fermi_level_percent": {"Ga 4p": 51, "Ir 5d": 16, "Sr 4d": 14, "Al 3p": 8, "Ga 4s": 4, "the rest": 7}, "states_at_the_fermi_level_per_eV_per_atom_of_its_element": {"Sr 4d": 0.2, "Ir 5d": 0.23, "Ga 4s": 0.019, "Ga 4p": 0.24, "Al 3p": 0.12}}, "structure": {"cell": {"a": 7.876, "b": 4.073, "c": 7.289}, "sites": [["Sr", "2e", 0.25, 0, 0.3924], ["Ir", "2e", 0.25, 0, 0.8208], ["Ga", "2f", 0.25, 0.5, 0.0588], ["Ga", "4j", 0.0646, 0.5, 0.7126], ["Al", "2a", 0, 0, 0]], "relaxed_in": "r²SCAN", "starting_structure": "a calculated one from the Open Quantum Materials Database"}, "ground_state": {"method": "r²SCAN", "program": "our DFT code", "energy_above_hull_meV_per_atom": 106, "magnetic_order": "none"}, "notes_on_the_results": {"notes": ["Within 1.5 eV of the Fermi level the density of states, per eV and atom and averaged over about 0.1 eV, is highest (0.63) at −1.10 eV. Within 1.5 eV of the Fermi level it is lowest (0.16) at +0.65 eV."]}, "run_times": {"this_property": ["Our DFT code, r²SCAN single point with density of states, 2 runs (12 atoms, 225 k-points, 1,296-point k-mesh for the density of states): 28 to 43 s each on 16 vCPUs (Intel Xeon).", "Of these, the runs added for the analysis of the shells (methods run: r²SCAN) used 7.5 vCPU-minutes.", "Of these, the runs added for the analysis of the Fermi level (methods run: r²SCAN) used 11 vCPU-minutes.", "A calculation may also rest on runs that weren't added for it."]}}